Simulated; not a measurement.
{"series": "Core levels after adsorption of Hhfac on the bare (100) faces of group IV", "what_changes": "the crystal", "about": "These values are gathered from the members' own records, and the series may have further members that aren't given here. A pair of members is compared in the methods that have both. The methods disagree on it if two put it in opposite orders, each by more than any stated margin, and it's otherwise too close to tell if one is within that margin. Signs are counted likewise. A percentage is null where the mean size is within the margin. Agreement between methods doesn't show that they're right.", "quantities": [{"quantity": "O 1s binding energy from the clean face's vacuum level, in eV", "methods_and_checks": ["Plane-wave PAW DFT in VASP 6.6.1, as the difference of total energies with and without a core hole, corrected on a surface for the hole's periodic images. Each functional takes the same structure, which r²SCAN+rVV10 in our DFT code relaxed, mostly from a learned potential's proposal. Each element's binding energies are tied to one measured line, so the functionals' agreement on their size shows little, and it's their changes between members that test them. The runs have a frozen core, and on our test molecules r²SCAN's 2p shifts of Al, Si, P and S were on average 6 to 7% larger than all-electron PySCF's, by up to 0.6 eV, and some metals' were off by as large a share or more. A small shift whose initial- and final-state parts nearly cancel can be off by a larger one. A member with unlike atoms of an element gives the sort that its note names. Unless the quantity names an element, that atom can be of another element from one member to the next, as the one that binds comes first. Outside metals each face has its own zero, its vacuum level, so a change of binding energy between faces includes that of their potentials, and spectra wouldn't show it as it stands. Members can differ in their site and coverage, and their own records have the known errors."], "members": [{"member": "bare Si(100), with buckled dimers (p(2×2))", "note": "1s of O in Hhfac, bonded to C, and to Si of the surface; its sort is unchecked against measurements", "r²SCAN": 537.48, "HSE06": 537.41, "PBEsol": 537.46}, {"member": "bare Si₀.₅Ge₀.₅(100), with buckled dimers (p(2×2))", "note": "1s of O in Hhfac, bonded to C, and to Si of the surface; its sort is unchecked against measurements", "r²SCAN": 537.35, "HSE06": 537.25, "PBEsol": 537.32}, {"member": "bare Ge(100), with buckled dimers (p(2×2))", "note": "1s of O in Hhfac, bonded to C, and to Ge of the surface; its sort is unchecked against measurements", "r²SCAN": 536.53, "HSE06": 536.47, "PBEsol": 536.55}], "agreement": {"margin": 0.1, "all methods": {"on_each_member's_sign": {"agree": 3, "disagree": 0}, "on_each_pair's_order": {"agree": 3, "disagree": 0}}, "HSE06 against r²SCAN": {"on_each_member's_sign": {"agree": 3, "disagree": 0}, "on_each_pair's_order": {"agree": 3, "disagree": 0}, "mean_difference": -0.0767, "mean_absolute_difference_as_percent_of_the_mean_size": 0.0, "mean_absolute_difference_in_changes_between_members_as_percent_of_their_mean_size": 4.2}, "PBEsol against r²SCAN": {"on_each_member's_sign": {"agree": 3, "disagree": 0}, "on_each_pair's_order": {"agree": 3, "disagree": 0}, "mean_difference": -0.01, "mean_absolute_difference_as_percent_of_the_mean_size": 0.0, "mean_absolute_difference_in_changes_between_members_as_percent_of_their_mean_size": 5.3}}}, {"quantity": "shift from free Hhfac's O bonded to C, in eV", "methods_and_checks": ["Plane-wave PAW DFT in VASP 6.6.1, as the difference of total energies with and without a core hole, corrected on a surface for the hole's periodic images. Each functional takes the same structure, which r²SCAN+rVV10 in our DFT code relaxed, mostly from a learned potential's proposal. Each element's binding energies are tied to one measured line, so the functionals' agreement on their size shows little, and it's their changes between members that test them. The runs have a frozen core, and on our test molecules r²SCAN's 2p shifts of Al, Si, P and S were on average 6 to 7% larger than all-electron PySCF's, by up to 0.6 eV, and some metals' were off by as large a share or more. A small shift whose initial- and final-state parts nearly cancel can be off by a larger one. A member with unlike atoms of an element gives the sort that its note names. Unless the quantity names an element, that atom can be of another element from one member to the next, as the one that binds comes first. Outside metals each face has its own zero, its vacuum level, so a change of binding energy between faces includes that of their potentials, and spectra wouldn't show it as it stands. Members can differ in their site and coverage, and their own records have the known errors."], "members": [{"member": "bare Si(100), with buckled dimers (p(2×2))", "note": "1s of O in Hhfac, bonded to C, and to Si of the surface; counted from free Hhfac's O bonded to C; its sort is unchecked against measurements", "HSE06": -1.5, "PBEsol": -1.48}, {"member": "bare Si₀.₅Ge₀.₅(100), with buckled dimers (p(2×2))", "note": "1s of O in Hhfac, bonded to C, and to Si of the surface; counted from free Hhfac's O bonded to C; its sort is unchecked against measurements", "HSE06": -1.66, "PBEsol": -1.62}, {"member": "bare Ge(100), with buckled dimers (p(2×2))", "note": "1s of O in Hhfac, bonded to C, and to Ge of the surface; counted from free Hhfac's O bonded to C; its sort is unchecked against measurements", "HSE06": -2.44, "PBEsol": -2.39}]}, {"quantity": "C 1s binding energy from the clean face's vacuum level, in eV", "methods_and_checks": ["Plane-wave PAW DFT in VASP 6.6.1, as the difference of total energies with and without a core hole, corrected on a surface for the hole's periodic images. Each functional takes the same structure, which r²SCAN+rVV10 in our DFT code relaxed, mostly from a learned potential's proposal. Each element's binding energies are tied to one measured line, so the functionals' agreement on their size shows little, and it's their changes between members that test them. The runs have a frozen core, and on our test molecules r²SCAN's 2p shifts of Al, Si, P and S were on average 6 to 7% larger than all-electron PySCF's, by up to 0.6 eV, and some metals' were off by as large a share or more. A small shift whose initial- and final-state parts nearly cancel can be off by a larger one. A member with unlike atoms of an element gives the sort that its note names. Unless the quantity names an element, that atom can be of another element from one member to the next, as the one that binds comes first. Outside metals each face has its own zero, its vacuum level, so a change of binding energy between faces includes that of their potentials, and spectra wouldn't show it as it stands. Members can differ in their site and coverage, and their own records have the known errors."], "members": [{"member": "bare Si(100), with buckled dimers (p(2×2))", "note": "1s of C in Hhfac, bonded to O and 2 C, and to Si of the surface; its sort is unchecked against measurements", "r²SCAN": 291.46, "HSE06": 291.57, "PBEsol": 291.44}, {"member": "bare Si₀.₅Ge₀.₅(100), with buckled dimers (p(2×2))", "note": "1s of C in Hhfac, bonded to O and 2 C, and to Ge of the surface; its sort is unchecked against measurements", "r²SCAN": 291.25, "HSE06": 291.34, "PBEsol": 291.24}, {"member": "bare Ge(100), with buckled dimers (p(2×2))", "note": "1s of C in Hhfac, bonded to O and 2 C, and to Ge of the surface; its sort is unchecked against measurements", "r²SCAN": 290.85, "HSE06": 290.92, "PBEsol": 290.88}], "agreement": {"margin": 0.1, "all methods": {"on_each_member's_sign": {"agree": 3, "disagree": 0}, "on_each_pair's_order": {"agree": 3, "disagree": 0}}, "HSE06 against r²SCAN": {"on_each_member's_sign": {"agree": 3, "disagree": 0}, "on_each_pair's_order": {"agree": 3, "disagree": 0}, "mean_difference": 0.09, "mean_absolute_difference_as_percent_of_the_mean_size": 0.0, "mean_absolute_difference_in_changes_between_members_as_percent_of_their_mean_size": 6.6}, "PBEsol against r²SCAN": {"on_each_member's_sign": {"agree": 3, "disagree": 0}, "on_each_pair's_order": {"agree": 3, "disagree": 0}, "mean_difference": 0.0, "mean_absolute_difference_as_percent_of_the_mean_size": 0.0, "mean_absolute_difference_in_changes_between_members_as_percent_of_their_mean_size": 8.2}}}, {"quantity": "shift from free Hhfac's C bonded to O and 2 C, in eV", "methods_and_checks": ["Plane-wave PAW DFT in VASP 6.6.1, as the difference of total energies with and without a core hole, corrected on a surface for the hole's periodic images. Each functional takes the same structure, which r²SCAN+rVV10 in our DFT code relaxed, mostly from a learned potential's proposal. Each element's binding energies are tied to one measured line, so the functionals' agreement on their size shows little, and it's their changes between members that test them. The runs have a frozen core, and on our test molecules r²SCAN's 2p shifts of Al, Si, P and S were on average 6 to 7% larger than all-electron PySCF's, by up to 0.6 eV, and some metals' were off by as large a share or more. A small shift whose initial- and final-state parts nearly cancel can be off by a larger one. A member with unlike atoms of an element gives the sort that its note names. Unless the quantity names an element, that atom can be of another element from one member to the next, as the one that binds comes first. Outside metals each face has its own zero, its vacuum level, so a change of binding energy between faces includes that of their potentials, and spectra wouldn't show it as it stands. Members can differ in their site and coverage, and their own records have the known errors."], "members": [{"member": "bare Si(100), with buckled dimers (p(2×2))", "note": "1s of C in Hhfac, bonded to O and 2 C, and to Si of the surface; counted from free Hhfac's C bonded to O and 2 C (the one at 294.33 eV in r²SCAN, 1.31, 1.36 and 1.52 Å from its heavy neighbours); its sort is unchecked against measurements", "r²SCAN": -2.86, "HSE06": -2.91, "PBEsol": -2.82}, {"member": "bare Si₀.₅Ge₀.₅(100), with buckled dimers (p(2×2))", "note": "1s of C in Hhfac, bonded to O and 2 C, and to Ge of the surface; counted from free Hhfac's C bonded to O and 2 C (the one at 294.33 eV in r²SCAN, 1.31, 1.36 and 1.52 Å from its heavy neighbours); its sort is unchecked against measurements", "r²SCAN": -3.08, "HSE06": -3.14, "PBEsol": -3.02}, {"member": "bare Ge(100), with buckled dimers (p(2×2))", "note": "1s of C in Hhfac, bonded to O and 2 C, and to Ge of the surface; counted from free Hhfac's C bonded to O and 2 C (the one at 294.33 eV in r²SCAN, 1.31, 1.36 and 1.52 Å from its heavy neighbours); its sort is unchecked against measurements", "r²SCAN": -3.48, "HSE06": -3.57, "PBEsol": -3.38}], "agreement": {"margin": 0.1, "all methods": {"on_each_member's_sign": {"agree": 3, "disagree": 0}, "on_each_pair's_order": {"agree": 3, "disagree": 0}}, "HSE06 against r²SCAN": {"on_each_member's_sign": {"agree": 3, "disagree": 0}, "on_each_pair's_order": {"agree": 3, "disagree": 0}, "mean_difference": -0.0667, "mean_absolute_difference_as_percent_of_the_mean_size": 2.1, "mean_absolute_difference_in_changes_between_members_as_percent_of_their_mean_size": 6.5}, "PBEsol against r²SCAN": {"on_each_member's_sign": {"agree": 3, "disagree": 0}, "on_each_pair's_order": {"agree": 3, "disagree": 0}, "mean_difference": 0.0667, "mean_absolute_difference_as_percent_of_the_mean_size": 2.1, "mean_absolute_difference_in_changes_between_members_as_percent_of_their_mean_size": 9.7}}}, {"quantity": "F 1s binding energy from the clean face's vacuum level, in eV", "methods_and_checks": ["Plane-wave PAW DFT in VASP 6.6.1, as the difference of total energies with and without a core hole, corrected on a surface for the hole's periodic images. Each functional takes the same structure, which r²SCAN+rVV10 in our DFT code relaxed, mostly from a learned potential's proposal. Each element's binding energies are tied to one measured line, so the functionals' agreement on their size shows little, and it's their changes between members that test them. The runs have a frozen core, and on our test molecules r²SCAN's 2p shifts of Al, Si, P and S were on average 6 to 7% larger than all-electron PySCF's, by up to 0.6 eV, and some metals' were off by as large a share or more. A small shift whose initial- and final-state parts nearly cancel can be off by a larger one. A member with unlike atoms of an element gives the sort that its note names. Unless the quantity names an element, that atom can be of another element from one member to the next, as the one that binds comes first. Outside metals each face has its own zero, its vacuum level, so a change of binding energy between faces includes that of their potentials, and spectra wouldn't show it as it stands. Members can differ in their site and coverage, and their own records have the known errors."], "members": [{"member": "bare Si(100), with buckled dimers (p(2×2))", "note": "1s of F in Hhfac, bonded to C; its sort is unchecked against measurements", "r²SCAN": 693.07, "HSE06": 693.07, "PBEsol": 693.0}, {"member": "bare Si₀.₅Ge₀.₅(100), with buckled dimers (p(2×2))", "note": "1s of F in Hhfac, bonded to C; its sort is unchecked against measurements", "r²SCAN": 692.93, "HSE06": 692.93, "PBEsol": 692.86}, {"member": "bare Ge(100), with buckled dimers (p(2×2))", "note": "1s of F in Hhfac, bonded to C; its sort is unchecked against measurements", "r²SCAN": 692.26, "HSE06": 692.24, "PBEsol": 692.19}], "agreement": {"margin": 0.1, "all methods": {"on_each_member's_sign": {"agree": 3, "disagree": 0}, "on_each_pair's_order": {"agree": 3, "disagree": 0}}, "HSE06 against r²SCAN": {"on_each_member's_sign": {"agree": 3, "disagree": 0}, "on_each_pair's_order": {"agree": 3, "disagree": 0}, "mean_difference": -0.00667, "mean_absolute_difference_as_percent_of_the_mean_size": 0.0, "mean_absolute_difference_in_changes_between_members_as_percent_of_their_mean_size": 2.5}, "PBEsol against r²SCAN": {"on_each_member's_sign": {"agree": 3, "disagree": 0}, "on_each_pair's_order": {"agree": 3, "disagree": 0}, "mean_difference": -0.07, "mean_absolute_difference_as_percent_of_the_mean_size": 0.0, "mean_absolute_difference_in_changes_between_members_as_percent_of_their_mean_size": 0.0}}}, {"quantity": "shift from free Hhfac's F bonded to C, in eV", "methods_and_checks": ["Plane-wave PAW DFT in VASP 6.6.1, as the difference of total energies with and without a core hole, corrected on a surface for the hole's periodic images. Each functional takes the same structure, which r²SCAN+rVV10 in our DFT code relaxed, mostly from a learned potential's proposal. Each element's binding energies are tied to one measured line, so the functionals' agreement on their size shows little, and it's their changes between members that test them. The runs have a frozen core, and on our test molecules r²SCAN's 2p shifts of Al, Si, P and S were on average 6 to 7% larger than all-electron PySCF's, by up to 0.6 eV, and some metals' were off by as large a share or more. A small shift whose initial- and final-state parts nearly cancel can be off by a larger one. A member with unlike atoms of an element gives the sort that its note names. Unless the quantity names an element, that atom can be of another element from one member to the next, as the one that binds comes first. Outside metals each face has its own zero, its vacuum level, so a change of binding energy between faces includes that of their potentials, and spectra wouldn't show it as it stands. Members can differ in their site and coverage, and their own records have the known errors."], "members": [{"member": "bare Si(100), with buckled dimers (p(2×2))", "note": "1s of F in Hhfac, bonded to C; counted from free Hhfac's F bonded to C (the mean of 6 such atoms, at 694.49 eV in r²SCAN, which lie from 694.41 to 694.63); its sort is unchecked against measurements", "HSE06": -1.46, "PBEsol": -1.45}, {"member": "bare Si₀.₅Ge₀.₅(100), with buckled dimers (p(2×2))", "note": "1s of F in Hhfac, bonded to C; counted from free Hhfac's F bonded to C (the mean of 6 such atoms, at 694.49 eV in r²SCAN, which lie from 694.41 to 694.63); its sort is unchecked against measurements", "r²SCAN": -1.56, "HSE06": -1.6, "PBEsol": -1.59}, {"member": "bare Ge(100), with buckled dimers (p(2×2))", "note": "1s of F in Hhfac, bonded to C; counted from free Hhfac's F bonded to C (the mean of 6 such atoms, at 694.49 eV in r²SCAN, which lie from 694.41 to 694.63); its sort is unchecked against measurements", "r²SCAN": -2.23, "HSE06": -2.3, "PBEsol": -2.26}]}, {"quantity": "shift from free Hhfac's O bonded to H and C, in eV", "methods_and_checks": ["Plane-wave PAW DFT in VASP 6.6.1, as the difference of total energies with and without a core hole, corrected on a surface for the hole's periodic images. Each functional takes the same structure, which r²SCAN+rVV10 in our DFT code relaxed, mostly from a learned potential's proposal. Each element's binding energies are tied to one measured line, so the functionals' agreement on their size shows little, and it's their changes between members that test them. The runs have a frozen core, and on our test molecules r²SCAN's 2p shifts of Al, Si, P and S were on average 6 to 7% larger than all-electron PySCF's, by up to 0.6 eV, and some metals' were off by as large a share or more. A small shift whose initial- and final-state parts nearly cancel can be off by a larger one. A member with unlike atoms of an element gives the sort that its note names. Unless the quantity names an element, that atom can be of another element from one member to the next, as the one that binds comes first. Outside metals each face has its own zero, its vacuum level, so a change of binding energy between faces includes that of their potentials, and spectra wouldn't show it as it stands. Members can differ in their site and coverage, and their own records have the known errors."], "members": [{"member": "bare Si(100), with buckled dimers (p(2×2))", "note": "1s of O in Hhfac, bonded to H and C; counted from free Hhfac's O bonded to H and C; its sort is unchecked against measurements", "r²SCAN": -2.52, "HSE06": -2.5, "PBEsol": -2.55}, {"member": "bare Si₀.₅Ge₀.₅(100), with buckled dimers (p(2×2))", "note": "1s of O in Hhfac, bonded to H and C; counted from free Hhfac's O bonded to H and C; its sort is unchecked against measurements", "r²SCAN": -2.61, "HSE06": -2.6, "PBEsol": -2.64}, {"member": "bare Ge(100), with buckled dimers (p(2×2))", "note": "1s of O in Hhfac, bonded to H and C; counted from free Hhfac's O bonded to H and C; its sort is unchecked against measurements", "r²SCAN": -3.16, "HSE06": -3.18, "PBEsol": -3.14}], "agreement": {"margin": 0.1, "all methods": {"on_each_member's_sign": {"agree": 3, "disagree": 0}, "on_each_pair's_order": {"agree": 2, "disagree": 0, "too_close_to_tell": 1}}, "HSE06 against r²SCAN": {"on_each_member's_sign": {"agree": 3, "disagree": 0}, "on_each_pair's_order": {"agree": 2, "disagree": 0, "too_close_to_tell": 1}, "mean_difference": 0.00333, "mean_absolute_difference_as_percent_of_the_mean_size": 0.6, "mean_absolute_difference_in_changes_between_members_as_percent_of_their_mean_size": 6.3}, "PBEsol against r²SCAN": {"on_each_member's_sign": {"agree": 3, "disagree": 0}, "on_each_pair's_order": {"agree": 2, "disagree": 0, "too_close_to_tell": 1}, "mean_difference": -0.0133, "mean_absolute_difference_as_percent_of_the_mean_size": 1.0, "mean_absolute_difference_in_changes_between_members_as_percent_of_their_mean_size": 7.8}}}, {"quantity": "shift from free Hhfac's C bonded to 3 F and C, in eV", "methods_and_checks": ["Plane-wave PAW DFT in VASP 6.6.1, as the difference of total energies with and without a core hole, corrected on a surface for the hole's periodic images. Each functional takes the same structure, which r²SCAN+rVV10 in our DFT code relaxed, mostly from a learned potential's proposal. Each element's binding energies are tied to one measured line, so the functionals' agreement on their size shows little, and it's their changes between members that test them. The runs have a frozen core, and on our test molecules r²SCAN's 2p shifts of Al, Si, P and S were on average 6 to 7% larger than all-electron PySCF's, by up to 0.6 eV, and some metals' were off by as large a share or more. A small shift whose initial- and final-state parts nearly cancel can be off by a larger one. A member with unlike atoms of an element gives the sort that its note names. Unless the quantity names an element, that atom can be of another element from one member to the next, as the one that binds comes first. Outside metals each face has its own zero, its vacuum level, so a change of binding energy between faces includes that of their potentials, and spectra wouldn't show it as it stands. Members can differ in their site and coverage, and their own records have the known errors."], "members": [{"member": "bare Si(100), with buckled dimers (p(2×2))", "note": "1s of C in Hhfac, bonded to 3 F and C; counted from free Hhfac's C bonded to 3 F and C (the one at 298.76 eV in r²SCAN, 1.32, 1.34, 1.35 and 1.54 Å from its heavy neighbours); its own record has a doubt; its sort is unchecked against measurements. Its energy was slow to settle, probably as electrons drifted into a level that the hole pulls down, so every functional's value may include some or all of that transfer. Of its like atoms that share a line, only the one with the hole gives the shift. They differ in the gas, so a step to another member can include a change of atom.", "HSE06": -1.6, "PBEsol": -1.59}, {"member": "bare Si₀.₅Ge₀.₅(100), with buckled dimers (p(2×2))", "note": "1s of C in Hhfac, bonded to 3 F and C; counted from free Hhfac's C bonded to 3 F and C (the one at 299.11 eV in r²SCAN, 1.34, 1.34, 1.34 and 1.52 Å from its heavy neighbours); its own record has a doubt; its sort is unchecked against measurements. Its energy was slow to settle, probably as electrons drifted into a level that the hole pulls down, so every functional's value may include some or all of that transfer. Of its like atoms that share a line, only the one with the hole gives the shift. They differ in the gas, so a step to another member can include a change of atom.", "r²SCAN": -2.29, "HSE06": -2.29, "PBEsol": -2.33}, {"member": "bare Ge(100), with buckled dimers (p(2×2))", "note": "1s of C in Hhfac, bonded to 3 F and C; counted from free Hhfac's C bonded to 3 F and C (the one at 299.11 eV in r²SCAN, 1.34, 1.34, 1.34 and 1.52 Å from its heavy neighbours); its own record has a doubt; its sort is unchecked against measurements. Its energy was slow to settle, probably as electrons drifted into a level that the hole pulls down, so every functional's value may include some or all of that transfer. Of its like atoms that share a line, only the one with the hole gives the shift. They differ in the gas, so a step to another member can include a change of atom.", "r²SCAN": -2.6, "HSE06": -2.63, "PBEsol": -2.6}]}, {"quantity": "shift from free Hhfac's C bonded to H and 2 C, in eV", "methods_and_checks": ["Plane-wave PAW DFT in VASP 6.6.1, as the difference of total energies with and without a core hole, corrected on a surface for the hole's periodic images. Each functional takes the same structure, which r²SCAN+rVV10 in our DFT code relaxed, mostly from a learned potential's proposal. Each element's binding energies are tied to one measured line, so the functionals' agreement on their size shows little, and it's their changes between members that test them. The runs have a frozen core, and on our test molecules r²SCAN's 2p shifts of Al, Si, P and S were on average 6 to 7% larger than all-electron PySCF's, by up to 0.6 eV, and some metals' were off by as large a share or more. A small shift whose initial- and final-state parts nearly cancel can be off by a larger one. A member with unlike atoms of an element gives the sort that its note names. Unless the quantity names an element, that atom can be of another element from one member to the next, as the one that binds comes first. Outside metals each face has its own zero, its vacuum level, so a change of binding energy between faces includes that of their potentials, and spectra wouldn't show it as it stands. Members can differ in their site and coverage, and their own records have the known errors."], "members": [{"member": "bare Si(100), with buckled dimers (p(2×2))", "note": "1s of C in Hhfac, bonded to H and 2 C; counted from free Hhfac's C bonded to H and 2 C; its own record has a doubt; its sort is unchecked against measurements. Its energy was slow to settle, probably as electrons drifted into a level that the hole pulls down, so every functional's value may include some or all of that transfer.", "r²SCAN": -2.08, "HSE06": -2.04, "PBEsol": -2.1}, {"member": "bare Si₀.₅Ge₀.₅(100), with buckled dimers (p(2×2))", "note": "1s of C in Hhfac, bonded to H and 2 C; counted from free Hhfac's C bonded to H and 2 C; its own record has a doubt; its sort is unchecked against measurements. Its energy was slow to settle, probably as electrons drifted into a level that the hole pulls down, so every functional's value may include some or all of that transfer.", "r²SCAN": -2.25, "HSE06": -2.22, "PBEsol": -2.27}, {"member": "bare Ge(100), with buckled dimers (p(2×2))", "note": "1s of C in Hhfac, bonded to H and 2 C; counted from free Hhfac's C bonded to H and 2 C; its sort is unchecked against measurements", "r²SCAN": -2.48, "HSE06": -2.46, "PBEsol": -2.5}], "agreement": {"margin": 0.1, "all methods": {"on_each_member's_sign": {"agree": 3, "disagree": 0}, "on_each_pair's_order": {"agree": 3, "disagree": 0}}, "HSE06 against r²SCAN": {"on_each_member's_sign": {"agree": 3, "disagree": 0}, "on_each_pair's_order": {"agree": 3, "disagree": 0}, "mean_difference": 0.03, "mean_absolute_difference_as_percent_of_the_mean_size": 1.3, "mean_absolute_difference_in_changes_between_members_as_percent_of_their_mean_size": 5.0}, "PBEsol against r²SCAN": {"on_each_member's_sign": {"agree": 3, "disagree": 0}, "on_each_pair's_order": {"agree": 3, "disagree": 0}, "mean_difference": -0.02, "mean_absolute_difference_as_percent_of_the_mean_size": 0.9, "mean_absolute_difference_in_changes_between_members_as_percent_of_their_mean_size": 0.0}}}, {"quantity": "shift from the substrate's own line, of a surface atom that the species has changed, in eV", "methods_and_checks": ["Plane-wave PAW DFT in VASP 6.6.1, as the difference of total energies with and without a core hole, corrected on a surface for the hole's periodic images. Each functional takes the same structure, which r²SCAN+rVV10 in our DFT code relaxed, mostly from a learned potential's proposal. Each element's binding energies are tied to one measured line, so the functionals' agreement on their size shows little, and it's their changes between members that test them. The runs have a frozen core, and on our test molecules r²SCAN's 2p shifts of Al, Si, P and S were on average 6 to 7% larger than all-electron PySCF's, by up to 0.6 eV, and some metals' were off by as large a share or more. A small shift whose initial- and final-state parts nearly cancel can be off by a larger one. A member with unlike atoms of an element gives the sort that its note names. Unless the quantity names an element, that atom can be of another element from one member to the next, as the one that binds comes first. Outside metals each face has its own zero, its vacuum level, so a change of binding energy between faces includes that of their potentials, and spectra wouldn't show it as it stands. Members can differ in their site and coverage, and their own records have the known errors."], "members": [{"member": "bare Si(100), with buckled dimers (p(2×2))", "note": "2p3/2 of surface Si bonded to 3 Si, and to O of the species; its sort is unchecked against measurements", "r²SCAN": 0.84, "HSE06": 0.85, "PBEsol": 0.76}, {"member": "bare Si₀.₅Ge₀.₅(100), with buckled dimers (p(2×2))", "note": "3d5/2 of surface Ge bonded to 3 Si, and to C of the species; its sort is unchecked against measurements", "r²SCAN": 0.25, "HSE06": 0.3, "PBEsol": 0.23}, {"member": "bare Ge(100), with buckled dimers (p(2×2))", "note": "3d5/2 of surface Ge bonded to 3 Ge, and to O of the species; its sort is unchecked against measurements", "r²SCAN": 0.68, "HSE06": 0.73, "PBEsol": 0.61}], "agreement": {"margin": 0.1, "all methods": {"on_each_member's_sign": {"agree": 3, "disagree": 0}, "on_each_pair's_order": {"agree": 3, "disagree": 0}}, "HSE06 against r²SCAN": {"on_each_member's_sign": {"agree": 3, "disagree": 0}, "on_each_pair's_order": {"agree": 3, "disagree": 0}, "mean_difference": 0.0367, "mean_absolute_difference_as_percent_of_the_mean_size": 6.2, "mean_absolute_difference_in_changes_between_members_as_percent_of_their_mean_size": 6.8}, "PBEsol against r²SCAN": {"on_each_member's_sign": {"agree": 3, "disagree": 0}, "on_each_pair's_order": {"agree": 3, "disagree": 0}, "mean_difference": -0.0567, "mean_absolute_difference_as_percent_of_the_mean_size": 9.6, "mean_absolute_difference_in_changes_between_members_as_percent_of_their_mean_size": 10.2}}}]}